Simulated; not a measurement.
{"formula": "Cs2Ni3PdF12", "space_group": "R-3m", "property": "orbital make-up of the electronic states", "method": {"name": "r²SCAN+U (U = 2.4 eV on Ni), with Löwdin's projections of the states", "program": "our DFT code", "known_error": "In our tests on eleven compounds of Cr to Ni, VASP's U, which acts on other orbitals than our DFT code's, gave the d states 1 to 9 points more of the valence edge, in one made the lowest empty state another band's, and moved the d states' centre up by up to 0.4 eV and the anion's p down by up to 0.6 in the five where those were compared, while another choice of orbitals often changes a share by 10 to 60% of itself."}, "notes": ["Our DFT code projects the states on free atoms' orbitals, made orthogonal by Löwdin's method, and our own script averages over energy, so counts and shares are approximate.", "A shell's centre is the mean energy of the middle 80% of its filled states, over all its element's atoms, and its marks are the means around their 10% and 90% points. Its count includes its share of the bonds, so a formally empty shell has one too.", "What a shell has below the lowest energy that is counted, as in the 2s bands of N, O and F, is left out, so its count can be short.", "Energies are from the valence-band top, and states are counted down to −12 eV, or −17 for Cs 5p. A shell may have gaps between its marks, so its centre is a mean and needn't be a level. Weight in a distant band can pull a mark far out, and the centre too.", "The U lowers the filled states of the shell that it acts on and raises the empty ones, so these figures depend on its size.", "The shares of the highest filled and the lowest empty state are means over any states that are degenerate with them. Those within 0.3 eV can differ, since a flatter band nearby can outweigh that state.", "The rest of the states lies in shells that aren't named, such as most elements' outer s, or in no orbital, as between the atoms. Most metals' empty p shells aren't projected on, so their neighbours' counts and shares take in part of that weight.", "The empty d shell of Cs isn't projected on, so the other atoms' shares take in part of that weight.", "These states are calculated without spin–orbit coupling, which would split Cs 5p.", "The remaining notes are on the crystal's structure and ground state.", "In our tests on five chlorides and bromides, the gap in r²SCAN with a U was up to 1.5 eV too narrow. We have tested no fluoride, whose gap may be several eV too narrow.", "r²SCAN+U can choose the wrong magnetic order, or give one to a crystal that really has none."], "caution": "The crystal's structure or ground state is in some doubt; see the notes after the results.", "values": {"filled_shells": {"Cs 5p": {"electrons_per_atom": 6.0, "centre_eV": -6.24, "lower_mark_eV": -6.6, "upper_mark_eV": -5.4}, "Ni 3d": {"electrons_per_atom": 8.1, "centre_eV": -2.13, "lower_mark_eV": -5.0, "upper_mark_eV": -0.6}, "Pd 4d": {"electrons_per_atom": 7.6, "centre_eV": -4.84, "lower_mark_eV": -7.7, "upper_mark_eV": -1.9}, "F 2p": {"electrons_per_atom": 5.7, "centre_eV": -3.7, "lower_mark_eV": -6.3, "upper_mark_eV": -1.5}}, "shares_within_0.3_eV_of_the_valence_band_top_percent": {"F 2p": 51, "Ni 3d": 47, "the rest": 2}, "shares_within_0.3_eV_of_the_conduction_band_bottom_percent": {"Pd 4d": 49, "F 2p": 43, "Ni 3d": 4, "the rest": 5}, "shares_of_the_highest_filled_state_percent": {"F 2p": 53, "Ni 3d": 45, "the rest": 2}, "shares_of_the_lowest_empty_state_percent": {"Pd 4d": 50, "F 2p": 41, "Ni 3d": 3, "the rest": 6}, "other_spins_edge_below_the_valence_band_top_eV": 0.23, "other_spins_edge_above_the_conduction_band_bottom_eV": 0.02, "top_and_bottom_have_opposite_spins": false}, "structure": {"cell": {"a": 7.281, "c": 18.194}, "sites": [["Cs", "6c", 0, 0, 0.3866], ["Ni", "9d", 0.5, 0, 0.5], ["Pd", "3a", 0, 0, 0], ["F", "18h", 0.1286, 0.8714, 0.9428], ["F", "18h", 0.1306, 0.8694, 0.1907]], "relaxed_in": "r²SCAN+U (U = 2.4 eV on Ni)", "starting_structure": "a calculated one from the Alexandria database"}, "ground_state": {"method": "r²SCAN+U", "program": "our DFT code", "energy_above_hull_meV_per_atom": 38, "magnetic_order": "ferrimagnetic", "kind_of_order_is_decided_in_this_method": false}, "notes_on_the_results": {"notes": ["The highest energy at which Cs 5p holds most of the states is −6.03 eV, with no empty range between that and the next filled states.", "The remaining notes are on the crystal's structure and ground state.", "The magnetic order is undecided, since the lowest states are too close to rank with confidence.", "A non-collinear magnetic order, of which none was calculated, is likely to be lower."]}, "run_times": {"this_property": ["Our DFT code, r²SCAN+U single point with density of states (18 atoms, 5×5×5 k-mesh, 10×10×10 k-mesh for the density of states, spin-polarised): 74 s on 16 vCPUs (AMD EPYC)."]}}